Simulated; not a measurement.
{"material": "amorphous Ti₁O₁.₄₅N₀.₃₆ on monolayer MoSe₂", "family": "amorphous insulators on monolayer channels", "design": {"channel": "MoSe2", "host": "Ti", "guest": null, "share": 0.3, "nitrogen": 0.2}, "what": "one periodic stack of amorphous Ti₁O₁.₄₅N₀.₃₆ and monolayer MoSe₂, with two interfaces", "formula": "Mo12Ti45H8N18O67Se24", "method": "A stack is periodic, with one perfect trigonal prismatic sheet of 12 formula units between the two faces of a film of the insulator. The film was melted and quenched alone by the learned potential PET-MAD, with every mass set to 25 u, and four hydrogens on each face, which extra anions balance (two H₂O in an oxide). Restraints kept it within 21 Å, the anions apart, and each hydrogen on an anion near its face. That potential, with D3's dispersion, laid the sheet on the film and set the stack's height. Then r²SCAN+rVV10 relaxed its atoms for up to about eight steps at Γ, and r²SCAN at one other k-point lined up the sheet and the film's middle by the potentials at their atoms. The insulator's edges are medians over 6 cells of the glass alone, which PET-MAD quenched and r²SCAN relaxed. They are from PBE0 with 1/ε∞ of exact exchange, in one snapshot of PET-MAD's zero-point and 300 K vibrations. The sheet is cut from the 2H crystal, as r²SCAN+rVV10 relaxes that. Its edges are the free sheet's in HSE06, each moved as spin–orbit coupling moves r²SCAN's. The code is our DFT code, but for the crystal, the spin–orbit shifts and the glass's ε∞, which are VASP's.", "check_against_measurements": {"summary": "This method failed its check, against 20 barriers for holes by photoemission on MoS₂ and WS₂ of one or more layers. A change of insulator was 1.31 eV off (root mean square), where 0.5 was allowed and predicting no change gives 1.28. The values were 1.0 eV off, and the worst, one each of TiO₂ and ZnO, 2.5 eV. Three changes of channel on silica were 0.95 eV off, against 0.57. Six conduction edges by internal photoemission were from 0.4 eV too low to 1.4 eV too high. These figures are from before hydrogen was tethered to the anions in the melt. The channel's gap, which the barrier for electrons subtracts, is unchecked, as are the density, the permittivity and the bonds.", "properties": {}}, "caveats": ["The barriers rest on the dipoles of the film's faces, which the potential and the assumed amount of hydrogen set, and the standard errors leave that out. The potential feels no long-range field, and nothing keeps a film unpolarised. So a stack's barriers are for the film's middle, between faces whose own can differ by 2 eV. An insulator that is grown on a sheet may meet it quite differently, and its screening of the sheet's gap isn't included.", "A stack has a gap if r²SCAN gives it over 0.3 eV at its one k-point. The others are averaged in, and the mean is unsound if they are the majority.", "By our own rule, a cell is partly crystallised if its cations' strongest Bragg peak is over half a perfect crystal's. Glassy ones have 0.15 to 0.4 of it, and some lie between.", "The hybrid's gaps of these glasses can miss those of real films by about 2 eV either way. Silica's is 9.9 eV against a measured 8.9 (Afanas'ev and Stesmans, 2000).", "The quick quench leaves defects in some films, such as molecules of water, or silicon with under four anions."], "this_stack": {"electron_barrier_ev": -0.023, "hole_barrier_ev": 1.661, "r2scan_gap_at_one_k_point_ev": 1.345}, "mean_of_all_stacks": {"electron_barrier_ev": -0.059, "hole_barrier_ev": 1.697, "percent_with_a_gap": 100.0}, "partly_crystallised": false, "strongest_bragg_peak_of_the_cations": 0.219, "closest_pair_across_without_hydrogen": {"atoms": "Se–O", "angstrom": 3.05}, "hydrogens_on_no_anion": 0, "oxygens_with_two_or_more_hydrogens": 0, "quench_ps": 13.8, "structure_from_learned_potential": {"lattice_angstrom": [[11.46, 0.0, 0.0], [-5.73, 9.924, 0.0], [0.0, 0.0, 23.526]], "sites_fractional": [["Mo", 0.1583, 0.6442, 0.0568], ["Se", 0.8252, 0.3111, 0.9867], ["Se", 0.8248, 0.3098, 0.127], ["Mo", 0.3243, 0.9762, 0.0567], ["Se", 0.9911, 0.6444, 0.9869], ["Se", 0.9916, 0.643, 0.1275], ["Mo", 0.1573, 0.1429, 0.0576], ["Se", 0.8246, 0.8096, 0.9881], ["Se", 0.8243, 0.8096, 0.1287], ["Mo", 0.3243, 0.4774, 0.0567], ["Se", 0.9906, 0.1437, 0.9889], ["Se", 0.9911, 0.1444, 0.1283], ["Mo", 0.4914, 0.81, 0.0564], ["Se", 0.1576, 0.4769, 0.9863], ["Se", 0.1589, 0.4783, 0.1275], ["Mo", 0.4911, 0.3089, 0.057], ["Se", 0.1568, 0.9765, 0.9869], ["Se", 0.1585, 0.9777, 0.1275], ["Mo", 0.6579, 0.6434, 0.0576], ["Se", 0.3237, 0.3088, 0.9872], ["Se", 0.3242, 0.3106, 0.1267], ["Mo", 0.8239, 0.9762, 0.0584], ["Se", 0.4919, 0.6427, 0.9864], ["Se", 0.4901, 0.6436, 0.1267], ["Mo", 0.6582, 0.1435, 0.0568], ["Se", 0.3245, 0.8101, 0.986], ["Se", 0.3259, 0.8103, 0.1266], ["Mo", 0.8253, 0.4771, 0.0572], ["Se", 0.4913, 0.1435, 0.9862], ["Se", 0.4912, 0.1422, 0.1269], ["Mo", 0.9916, 0.8101, 0.0579], ["Se", 0.6579, 0.4771, 0.9869], ["Se", 0.6571, 0.475, 0.1271], ["Mo", 0.9916, 0.3115, 0.0576], ["Se", 0.6591, 0.977, 0.9868], ["Se", 0.6565, 0.9763, 0.1275], ["N", 0.0485, 0.1591, 0.3733], ["O", 0.1152, 0.154, 0.4944], ["Ti", 0.0745, 0.983, 0.6023], ["Ti", 0.0722, 0.2618, 0.5439], ["Ti", 0.3419, 0.323, 0.276], ["Ti", 0.8965, 0.2808, 0.4267], ["Ti", 0.3168, 0.4229, 0.7064], ["Ti", 0.7625, 0.772, 0.5804], ["O", 0.7451, 0.9589, 0.3778], ["O", 0.8755, 0.0382, 0.2835], ["O", 0.4577, 0.5732, 0.5181], ["Ti", 0.5928, 0.2233, 0.6855], ["Ti", 0.2877, 0.3901, 0.8309], ["N", 0.1998, 0.4221, 0.5752], ["Ti", 0.2894, 0.5794, 0.5383], ["O", 0.0223, 0.3608, 0.2607], ["Ti", 0.3833, 0.9648, 0.725], ["O", 0.5751, 0.8342, 0.4645], ["O", 0.2582, 0.0619, 0.577], ["Ti", 0.4046, 0.1406, 0.3713], ["O", 0.2302, 0.5247, 0.7072], ["N", 0.9674, 0.5031, 0.6154], ["O", 0.3212, 0.9911, 0.3333], ["O", 0.2127, 0.5182, 0.8256], ["N", 0.5381, 0.4608, 0.3198], ["Ti", 0.7019, 0.1887, 0.3058], ["N", 0.8282, 0.3767, 0.4584], ["Ti", 0.765, 0.1324, 0.7484], ["O", 0.7039, 0.4918, 0.7999], ["Ti", 0.455, 0.4325, 0.3949], ["O", 0.7865, 0.322, 0.7222], ["Ti", 0.8695, 0.5978, 0.6078], ["O", 0.3659, 0.4807, 0.2469], ["N", 0.6697, 0.5823, 0.599], ["O", 0.0953, 0.9721, 0.6767], ["Ti", 0.6134, 0.3701, 0.2754], ["O", 0.1623, 0.2187, 0.2643], ["N", 0.9012, 0.9076, 0.4371], ["Ti", 0.4796, 0.7039, 0.4153], ["N", 0.8104, 0.5708, 0.6851], ["O", 0.6593, 0.0252, 0.578], ["O", 0.321, 0.1097, 0.4431], ["Ti", 0.1837, 0.1729, 0.4253], ["O", 0.5215, 0.1354, 0.5198], ["O", 0.778, 0.121, 0.4703], ["O", 0.3705, 0.7132, 0.5913], ["Ti", 0.9768, 0.1233, 0.8308], ["O", 0.8135, 0.4926, 0.5395], ["N", 0.4236, 0.0817, 0.6632], ["Ti", 0.9618, 0.4515, 0.5308], ["O", 0.4449, 0.4293, 0.8636], ["O", 0.243, 0.279, 0.7668], ["O", 0.8936, 0.2143, 0.803], ["O", 0.2845, 0.0326, 0.7603], ["Ti", 0.5864, 0.5538, 0.8136], ["N", 0.056, 0.3609, 0.474], ["O", 0.2529, 0.6362, 0.277], ["O", 0.8392, 0.1492, 0.6766], ["O", 0.416, 0.5131, 0.7725], ["N", 0.8978, 0.2653, 0.5678], ["Ti", 0.5563, 0.4976, 0.5292], ["Ti", 0.628, 0.5344, 0.6757], ["Ti", 0.8707, 0.3288, 0.6399], ["O", 0.7478, 0.9687, 0.7652], ["O", 0.7894, 0.9173, 0.5361], ["O", 0.071, 0.4507, 0.3697], ["Ti", 0.6903, 0.1645, 0.5404], ["Ti", 0.7555, 0.9487, 0.4571], ["O", 0.4478, 0.5489, 0.6627], ["O", 0.7347, 0.314, 0.2532], ["O", 0.8469, 0.2311, 0.3488], ["O", 0.6607, 0.6994, 0.8579], ["Ti", 0.3823, 0.2221, 0.6256], ["Ti", 0.9233, 0.957, 0.3606], ["N", 0.3357, 0.2511, 0.3554], ["O", 0.4578, 0.2788, 0.2378], ["O", 0.6573, 0.663, 0.7396], ["O", 0.2904, 0.3601, 0.4412], ["O", 0.8615, 0.9848, 0.8774], ["O", 0.0077, 0.6282, 0.2935], ["O", 0.4964, 0.7854, 0.3481], ["O", 0.1283, 0.8921, 0.4905], ["O", 0.1279, 0.2551, 0.8659], ["O", 0.5228, 0.81, 0.699], ["O", 0.7791, 0.7983, 0.3166], ["O", 0.5648, 0.7537, 0.2536], ["Ti", 0.1952, 0.4516, 0.4192], ["Ti", 0.6713, 0.8946, 0.3024], ["Ti", 0.3701, 0.6828, 0.6646], ["O", 0.1788, 0.7507, 0.3887], ["O", 0.4478, 0.3369, 0.5661], ["O", 0.9599, 0.6654, 0.4572], ["O", 0.7446, 0.658, 0.4965], ["Ti", 0.8392, 0.5005, 0.7515], ["Ti", 0.9355, 0.8003, 0.4871], ["O", 0.2836, 0.773, 0.6977], ["Ti", 0.0103, 0.2043, 0.2987], ["Ti", 0.152, 0.8347, 0.3235], ["N", 0.0111, 0.1045, 0.597], ["N", 0.0223, 0.589, 0.7705], ["Ti", 0.7769, 0.5133, 0.4555], ["Ti", 0.0812, 0.515, 0.297], ["O", 0.575, 0.0843, 0.745], ["Ti", 0.4056, 0.6302, 0.2884], ["N", 0.1887, 0.8576, 0.2439], ["O", 0.5918, 0.6313, 0.3997], ["O", 0.3029, 0.6184, 0.4515], ["O", 0.31, 0.818, 0.7994], ["Ti", 0.8282, 0.041, 0.6085], ["Ti", 0.1931, 0.6411, 0.7643], ["Ti", 0.6832, 0.8275, 0.7163], ["O", 0.258, 0.2412, 0.6671], ["O", 0.5693, 0.421, 0.4546], ["O", 0.3527, 0.5229, 0.3613], ["Ti", 0.3384, 0.029, 0.5099], ["O", 0.0463, 0.9031, 0.3427], ["O", 0.6286, 0.0215, 0.2781], ["O", 0.5838, 0.2394, 0.3398], ["O", 0.0327, 0.0412, 0.7808], ["O", 0.6914, 0.2624, 0.6159], ["N", 0.94, 0.7936, 0.5779], ["N", 0.5289, 0.3437, 0.6821], ["O", 0.3364, 0.8774, 0.4909], ["O", 0.7856, 0.5521, 0.378], ["N", 0.7727, 0.8722, 0.6463], ["Ti", 0.1776, 0.0952, 0.7343], ["Ti", 0.1644, 0.7539, 0.464], ["Ti", 0.703, 0.6229, 0.3387], ["O", 0.1305, 0.6124, 0.5187], ["O", 0.7582, 0.5666, 0.2629], ["H", 0.2775, 0.935, 0.2303], ["H", 0.7576, 0.6153, 0.2295], ["H", 0.1521, 0.7802, 0.2161], ["H", 0.9167, 0.6047, 0.2807], ["H", 0.1279, 0.4767, 0.8457], ["H", 0.8001, 0.991, 0.9038], ["H", 0.2805, 0.8464, 0.8323], ["H", 0.737, 0.7909, 0.8567]]}, "structure_after_r2scan": {"lattice_angstrom": [[11.46, 0.0, 0.0], [-5.73, 9.924, 0.0], [0.0, 0.0, 23.526]], "sites_fractional": [["Mo", 0.1586, 0.6306, 0.0568], ["Se", 0.8257, 0.2977, 0.9862], ["Se", 0.8256, 0.2964, 0.1276], ["Mo", 0.3249, 0.9639, 0.0566], ["Se", 0.9913, 0.6306, 0.9866], ["Se", 0.9921, 0.6299, 0.128], ["Mo", 0.158, 0.1308, 0.0569], ["Se", 0.8254, 0.7969, 0.9872], ["Se", 0.8246, 0.7963, 0.1285], ["Mo", 0.3253, 0.4645, 0.056], ["Se", 0.9919, 0.1317, 0.9879], ["Se", 0.992, 0.1316, 0.1284], ["Mo", 0.4922, 0.7966, 0.0563], ["Se", 0.1579, 0.4642, 0.9858], ["Se", 0.16, 0.4649, 0.1276], ["Mo", 0.4908, 0.2962, 0.0569], ["Se", 0.1574, 0.9635, 0.9861], ["Se", 0.1586, 0.9657, 0.1272], ["Mo", 0.6579, 0.63, 0.057], ["Se", 0.3245, 0.296, 0.9861], ["Se", 0.3238, 0.2981, 0.1267], ["Mo", 0.8253, 0.9638, 0.0579], ["Se", 0.4927, 0.6306, 0.9854], ["Se", 0.4909, 0.63, 0.127], ["Mo", 0.6588, 0.1307, 0.0568], ["Se", 0.3249, 0.797, 0.9859], ["Se", 0.3266, 0.7973, 0.127], ["Mo", 0.8252, 0.4632, 0.0572], ["Se", 0.4918, 0.1305, 0.986], ["Se", 0.4915, 0.1294, 0.1275], ["Mo", 0.9919, 0.7972, 0.0575], ["Se", 0.6583, 0.4633, 0.9864], ["Se", 0.6571, 0.462, 0.1274], ["Mo", 0.9923, 0.2983, 0.0573], ["Se", 0.6595, 0.9642, 0.9865], ["Se", 0.6576, 0.9634, 0.1277], ["N", 0.0485, 0.1626, 0.3736], ["O", 0.1175, 0.1602, 0.4944], ["Ti", 0.0749, 0.9849, 0.6035], ["Ti", 0.0712, 0.2643, 0.5436], ["Ti", 0.3391, 0.3201, 0.2752], ["Ti", 0.8957, 0.2854, 0.4257], ["Ti", 0.3172, 0.4258, 0.7078], ["Ti", 0.7625, 0.7763, 0.582], ["O", 0.7409, 0.961, 0.3782], ["O", 0.8758, 0.041, 0.2847], ["O", 0.4569, 0.575, 0.5192], ["Ti", 0.5891, 0.2247, 0.6862], ["Ti", 0.2926, 0.3977, 0.8321], ["N", 0.1991, 0.4251, 0.5743], ["Ti", 0.2897, 0.5825, 0.5373], ["O", 0.0202, 0.363, 0.2606], ["Ti", 0.3812, 0.9657, 0.7256], ["O", 0.574, 0.8349, 0.4653], ["O", 0.2578, 0.0664, 0.5776], ["Ti", 0.4063, 0.1447, 0.3708], ["O", 0.228, 0.5259, 0.7078], ["N", 0.9685, 0.5058, 0.6157], ["O", 0.322, 0.9931, 0.3339], ["O", 0.2127, 0.5219, 0.8259], ["N", 0.5399, 0.4585, 0.3205], ["Ti", 0.7014, 0.1928, 0.3032], ["N", 0.832, 0.3851, 0.4578], ["Ti", 0.7663, 0.1374, 0.7491], ["O", 0.7062, 0.4998, 0.7999], ["Ti", 0.4565, 0.4384, 0.3941], ["O", 0.7844, 0.3241, 0.7227], ["Ti", 0.8702, 0.6016, 0.6083], ["O", 0.3609, 0.4795, 0.2493], ["N", 0.6705, 0.5866, 0.5991], ["O", 0.0998, 0.977, 0.6774], ["Ti", 0.6158, 0.3773, 0.2711], ["O", 0.1594, 0.2159, 0.2638], ["N", 0.8973, 0.9106, 0.4364], ["Ti", 0.4787, 0.7082, 0.4144], ["N", 0.8073, 0.571, 0.6848], ["O", 0.6593, 0.026, 0.5791], ["O", 0.3222, 0.1128, 0.443], ["Ti", 0.184, 0.1746, 0.4251], ["O", 0.52, 0.137, 0.5208], ["O", 0.7758, 0.1264, 0.4705], ["O", 0.3651, 0.7147, 0.5911], ["Ti", 0.9808, 0.129, 0.8315], ["O", 0.8137, 0.4946, 0.5402], ["N", 0.4209, 0.0837, 0.6629], ["Ti", 0.9623, 0.455, 0.5313], ["O", 0.4501, 0.4395, 0.8644], ["O", 0.2553, 0.2847, 0.7681], ["O", 0.897, 0.2187, 0.8023], ["O", 0.2851, 0.0335, 0.7626], ["Ti", 0.5889, 0.5625, 0.8137], ["N", 0.0546, 0.3623, 0.4737], ["O", 0.2488, 0.6374, 0.2778], ["O", 0.842, 0.1546, 0.6772], ["O", 0.4179, 0.5215, 0.7734], ["N", 0.8959, 0.2665, 0.568], ["Ti", 0.5562, 0.5001, 0.5292], ["Ti", 0.6241, 0.5359, 0.6752], ["Ti", 0.8689, 0.3309, 0.6403], ["O", 0.7414, 0.9714, 0.7649], ["O", 0.7911, 0.9183, 0.5358], ["O", 0.0694, 0.449, 0.3693], ["Ti", 0.689, 0.1655, 0.5415], ["Ti", 0.7534, 0.9533, 0.4569], ["O", 0.4455, 0.551, 0.6626], ["O", 0.7356, 0.3183, 0.2505], ["O", 0.8432, 0.234, 0.3485], ["O", 0.6618, 0.7146, 0.8534], ["Ti", 0.3789, 0.2259, 0.6266], ["Ti", 0.9224, 0.9597, 0.3592], ["N", 0.3335, 0.2509, 0.3545], ["O", 0.4581, 0.2815, 0.2361], ["O", 0.656, 0.6648, 0.7375], ["O", 0.2911, 0.3622, 0.4397], ["O", 0.862, 0.9854, 0.8753], ["O", 0.0073, 0.6335, 0.2955], ["O", 0.4933, 0.79, 0.3478], ["O", 0.1257, 0.8978, 0.4918], ["O", 0.1325, 0.2611, 0.8654], ["O", 0.5193, 0.8128, 0.6978], ["O", 0.7783, 0.8028, 0.3165], ["O", 0.5623, 0.7528, 0.2543], ["Ti", 0.195, 0.4534, 0.4189], ["Ti", 0.6683, 0.8963, 0.3022], ["Ti", 0.3654, 0.6847, 0.6646], ["O", 0.1761, 0.7518, 0.3893], ["O", 0.4483, 0.3397, 0.5668], ["O", 0.9585, 0.673, 0.4581], ["O", 0.7442, 0.6609, 0.4972], ["Ti", 0.8378, 0.5027, 0.7517], ["Ti", 0.9331, 0.8081, 0.488], ["O", 0.2779, 0.7737, 0.6974], ["Ti", 0.011, 0.2072, 0.2985], ["Ti", 0.1529, 0.8383, 0.3244], ["N", 0.0106, 0.1062, 0.5964], ["N", 0.0209, 0.5905, 0.7704], ["Ti", 0.7789, 0.5193, 0.4556], ["Ti", 0.0775, 0.5161, 0.297], ["O", 0.5724, 0.0874, 0.7445], ["Ti", 0.4021, 0.6311, 0.2884], ["N", 0.1904, 0.8587, 0.2447], ["O", 0.5916, 0.6358, 0.3989], ["O", 0.3027, 0.6203, 0.4512], ["O", 0.3145, 0.8192, 0.7986], ["Ti", 0.8289, 0.0457, 0.6093], ["Ti", 0.1921, 0.6423, 0.7647], ["Ti", 0.6788, 0.8292, 0.7167], ["O", 0.2539, 0.2459, 0.6677], ["O", 0.57, 0.4264, 0.4542], ["O", 0.3538, 0.5266, 0.3615], ["Ti", 0.3368, 0.0325, 0.5104], ["O", 0.0479, 0.9086, 0.3436], ["O", 0.6287, 0.0242, 0.2767], ["O", 0.5835, 0.2413, 0.3372], ["O", 0.0346, 0.0501, 0.7792], ["O", 0.6901, 0.2646, 0.6166], ["N", 0.9395, 0.7966, 0.5797], ["N", 0.5244, 0.3456, 0.6839], ["O", 0.3327, 0.8798, 0.4911], ["O", 0.7871, 0.5593, 0.3783], ["N", 0.7722, 0.8772, 0.6474], ["Ti", 0.1828, 0.1011, 0.7355], ["Ti", 0.16, 0.7578, 0.4646], ["Ti", 0.7035, 0.6265, 0.3379], ["O", 0.1282, 0.6143, 0.5173], ["O", 0.7584, 0.5742, 0.2614], ["H", 0.2785, 0.9369, 0.2307], ["H", 0.7606, 0.6281, 0.2292], ["H", 0.1599, 0.7789, 0.2184], ["H", 0.9204, 0.6145, 0.2791], ["H", 0.1311, 0.4818, 0.8485], ["H", 0.804, 0.9908, 0.9039], ["H", 0.3002, 0.8465, 0.8354], ["H", 0.7412, 0.8047, 0.8565]]}, "definitions": "The barrier for holes is the channel's valence edge less the insulator's, and that for electrons is the insulator's conduction edge less the channel's. By our own rule, the glass's valence edge passes over one filled level for every 20 anions, which in oxides usually puts it 0.2 to 0.7 eV under the highest, and with nitrogen can put it further. Its conduction edge passes over up to as many empty levels that are spread over fewer than ten atoms.", "run_times": ["r²SCAN and HSE06 on the channel in our DFT code, 2 runs (3 to 12 atoms): 10 to 58 s each on 16 vCPUs (AMD EPYC).", "melt, quench and vibrations of the glass with PET-MAD, 6 runs (107 atoms): 2,569 to 3,257 s each on 4 vCPUs (AMD EPYC).", "r²SCAN relaxation of the glass in our DFT code, 6 runs (107 atoms): 249 to 757 s each on 16 vCPUs (AMD EPYC).", "levels of the glass in our DFT code, once with HSE06 and twice with dielectric-dependent PBE0, 6 runs (107 atoms): 299 to 1,063 s each on 16 vCPUs (AMD EPYC, Intel Xeon).", "melt and quench of the film with PET-MAD, 16 runs (138 atoms): 1,024 to 2,272 s each on 4 vCPUs (AMD EPYC, Intel Xeon).", "relaxation of the sheet on the film with PET-MAD and D3, 16 runs (174 atoms): 271 to 830 s each on 4 vCPUs (AMD EPYC, Intel Xeon).", "r²SCAN+rVV10 relaxation of the stack in our DFT code, 16 runs (174 atoms): 95 to 164 s each on 16 vCPUs (AMD EPYC, Intel Xeon)."]}